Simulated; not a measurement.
{"formula": "K2HfSnTe4", "space_group": "P2/m", "property": "electric field gradients and quadrupole couplings", "method": {"name": "r²SCAN+rVV10", "program": "dft", "known_error": "In our tests on 74 crystals, 83 quadrupole couplings of various elements lay typically 10% from the measured ones, and within 25% four times in five, though small ones can be far off."}, "notes": ["The gradients are for atoms at rest. Vzz is the tensor's principal value of largest size. A coupling is the size of eQVzz/h, for the isotope's tabulated quadrupole moment Q (Stone, IAEA, INDC(NDS)-0833, 2021). A site's number counts its element's sites in the structure's order.", "Spin–orbit coupling is left out, which can move the gradients at and beside Hf, Sn and Te. In our tests it moved some heavy elements' by next to nothing, and Bi's in Bi₂Se₃ by over half."], "caution": "Some of these results are doubtful; see the notes after them.", "values": {"sites": {"K1": {"Vzz_1e21_V_per_m2": -1.14, "asymmetry": 0.08, "Vzz_axis": "at 53° to its shortest bond (to Te)", "isotope": "39K", "quadrupole_coupling_size_MHz": 1.67, "highest_NQR_line_MHz": 0.835}, "K2": {"Vzz_1e21_V_per_m2": -0.79, "asymmetry": 0.92, "Vzz_axis": "at 52° to its shortest bond (to Te)", "isotope": "39K", "quadrupole_coupling_size_MHz": 1.15, "highest_NQR_line_MHz": 0.651}, "Hf": {"Vzz_1e21_V_per_m2": -14.5, "asymmetry": 0.06, "isotope": "177Hf", "quadrupole_coupling_size_MHz": 1180, "highest_NQR_line_MHz": 253}, "Sn": {"Vzz_1e21_V_per_m2": 2.09, "asymmetry": 0.21}, "Te1": {"Vzz_1e21_V_per_m2": -6.54, "asymmetry": 0.02}, "Te2": {"Vzz_1e21_V_per_m2": -6.76, "asymmetry": 0.78}}}, "structure": {"cell": {"a": 7.781, "b": 4.339, "c": 8.331, "beta": 106.48}, "sites": [["K", "1a", 0, 0, 0], ["K", "1e", 0.5, 0.5, 0], ["Hf", "1f", 0, 0.5, 0.5], ["Sn", "1g", 0.5, 0, 0.5], ["Te", "2m", 0.2165, 0, 0.6992], ["Te", "2n", 0.2415, 0.5, 0.2942]], "relaxed_in": "r²SCAN+rVV10", "starting_structure": "a calculated one from the Alexandria database"}, "ground_state": {"method": "r²SCAN+rVV10", "program": "dft", "energy_above_hull_meV_per_atom": 0, "magnetic_order": "none"}, "notes_on_the_results": {"notes": ["Where the asymmetry is near 1, Vzz's sign and axis say little.", "The remaining notes are on the crystal's structure and ground state.", "In r²SCAN+rVV10, a gap as narrow as this crystal's is often half the real one, or less."]}, "run_times": {"this_property": ["r²SCAN+rVV10 single point with electric field gradients (8 atoms, 320 k-points): 12 s on 16 vCPUs (Intel Xeon)."]}}